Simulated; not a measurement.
{"material": "amorphous Si₀.₉Ta₀.₁O₁.₂₅N₀.₅₃ on 4H-SiC", "family": "amorphous insulators on GaN and silicon carbide", "design": {"channel": "4H-SiC", "host": "Si", "guest": "Ta", "share": 0.1, "nitrogen": 0.3}, "what": "one periodic stack of amorphous Si₀.₉Ta₀.₁O₁.₂₅N₀.₅₃ and 4H-SiC(0001), with two interfaces", "formula": "Ta4C120H24N24O58Si156", "method": "Quenched from the melt with the learned potential PET-MAD, and partly relaxed in r²SCAN with the channel's inner planes held. The barriers use this stack's line-up, HSE06 edges for the channel, and dielectric-dependent PBE0 edges for the vibrating glass. The channel is two mirrored halves, whose backs are capped with hydrogen and face each other across a gap.", "check_against_measurements": {"summary": "Barriers for holes were compared with 18 photoemission values from three groups, mostly of simple oxides on GaN. A change of insulator within one group's values was 0.63 eV off, against 1.03 eV for predicting no change, but among the metal oxides alone it was hardly better than predicting no change. Barriers for electrons failed the same check (1.6 eV off, no better than no change), and oxynitrides, the interface's own dipole and the other properties are unchecked.", "properties": {"barrier for holes": {"bar": "missed, with an error in a change of 0.63 eV, where 0.5 was allowed and predicting no change gives 1.03", "least_change_taken_as_resolved": "0.65 eV"}}, "failed": {"barrier for electrons": "an error in a change of 1.63 eV, against a bar of 0.50 and 1.60 for predicting no change"}}, "known_limit": "Against 12 measured cases on GaN and SiC, ten of this method's conduction edges were within about 0.8 eV, as often high as low. MgO's was about 3 eV too low, and that of an oxide of Al and Ti 1.5 eV too high. So a change in the barrier for electrons between insulators was no better than predicting none.", "caveats": ["By our own rule, a cell is partly crystallised if its cations' strongest Bragg peak is over half a perfect crystal's. Glassy ones have 0.15 to 0.4 of it, and some lie between.", "The hybrid's gaps of these glasses can miss those of real films by about 2 eV either way. Silica's is 9.9 eV against a measured 8.9 (Afanas'ev and Stesmans, 2000), and MgO's barriers on GaN are 2.3 eV for holes and 0.1 for electrons, against a measured 1.2 and 2.8 (Supardan and colleagues, 2019)."], "against_photoemission": "This very pair wasn't compared. In the check's SiO₂ on 4H-SiC, the insulator's conduction edge over the channel's valence edge is 0.13 eV above one group's measured value, and the barrier for holes is 0.88 eV above one group's measured value. Nitrogen moves the valence edge, and this design may miss by another amount.", "quench_ps": 13.8, "partly_crystallised": false, "strongest_bragg_peak_of_the_cations": 0.208, "barriers_ev": {"electrons": 1.31, "holes": 2.073}, "r2scan_gap_at_one_k_point_ev": 1.117, "largest_force_left_ev_angstrom": 0.086, "structure_from_learned_potential": {"lattice_angstrom": [[9.228, 5.328, 0.0], [-9.228, 5.328, 0.0], [0.0, 0.0, 45.667]], "sites_fractional": [["Si", 0.0043, 0.5034, 0.5985], ["Si", 0.1549, 0.8298, 0.6029], ["Si", 0.9983, 0.0094, 0.6018], ["Si", 0.1674, 0.3397, 0.5991], ["Si", 0.3328, 0.6698, 0.599], ["Si", 0.34, 0.1797, 0.6033], ["Si", 0.4987, 0.5045, 0.5981], ["Si", 0.67, 0.8388, 0.5985], ["Si", 0.5071, 0.0041, 0.6024], ["Si", 0.6758, 0.34, 0.599], ["Si", 0.8284, 0.6651, 0.5995], ["Si", 0.8349, 0.1723, 0.5964], ["C", 0.1675, 0.6732, 0.586], ["C", 0.3328, 0.0027, 0.592], ["C", 0.1697, 0.1714, 0.5881], ["C", 0.333, 0.5038, 0.5849], ["C", 0.5006, 0.8368, 0.5868], ["C", 0.5047, 0.338, 0.5866], ["C", 0.6661, 0.6703, 0.5859], ["C", 0.8354, 0.0044, 0.5848], ["C", 0.665, 0.1694, 0.5854], ["C", 0.839, 0.5057, 0.5852], ["C", 0.9954, 0.8384, 0.5879], ["C", 0.0018, 0.3371, 0.5847], ["Si", 0.1667, 0.6683, 0.5449], ["Si", 0.3332, 0.0004, 0.5467], ["Si", 0.1673, 0.1673, 0.5457], ["Si", 0.333, 0.5005, 0.5443], ["Si", 0.4999, 0.8341, 0.5451], ["Si", 0.5004, 0.3335, 0.5451], ["Si", 0.6666, 0.6674, 0.5446], ["Si", 0.8342, 0.0003, 0.5442], ["Si", 0.6656, 0.1667, 0.5445], ["Si", 0.8345, 0.501, 0.5444], ["Si", 0.9991, 0.8344, 0.5457], ["Si", 0.0005, 0.3341, 0.544], ["C", 0.1667, 0.5, 0.5313], ["C", 0.3333, 0.8333, 0.5313], ["C", 0.1667, 1.0, 0.5313], ["C", 0.3333, 0.3333, 0.5313], ["C", 0.5, 0.6667, 0.5313], ["C", 0.5, 0.1667, 0.5313], ["C", 0.6667, 0.5, 0.5313], ["C", 0.8333, 0.8333, 0.5313], ["C", 0.6667, 1.0, 0.5313], ["C", 0.8333, 0.3333, 0.5313], ["C", 0.0, 0.6667, 0.5313], ["C", 0.0, 0.1667, 0.5313], ["Si", 0.1667, 0.5, 0.4898], ["Si", 0.3333, 0.8333, 0.4898], ["Si", 0.1667, 1.0, 0.4898], ["Si", 0.3333, 0.3333, 0.4898], ["Si", 0.5, 0.6667, 0.4898], ["Si", 0.5, 0.1667, 0.4898], ["Si", 0.6667, 0.5, 0.4898], ["Si", 0.8333, 0.8333, 0.4898], ["Si", 0.6667, 1.0, 0.4898], ["Si", 0.8333, 0.3333, 0.4898], ["Si", 0.0, 0.6667, 0.4898], ["Si", 0.0, 0.1667, 0.4898], ["C", 0.1667, 0.6667, 0.476], ["C", 0.3333, 0.0, 0.476], ["C", 0.1667, 0.1667, 0.476], ["C", 0.3333, 0.5, 0.476], ["C", 0.5, 0.8333, 0.476], ["C", 0.5, 0.3333, 0.476], ["C", 0.6667, 0.6667, 0.476], ["C", 0.8333, 0.0, 0.476], ["C", 0.6667, 0.1667, 0.476], ["C", 0.8333, 0.5, 0.476], ["C", 0.0, 0.8333, 0.476], ["C", 0.0, 0.3333, 0.476], ["Si", 0.1667, 0.6667, 0.4347], ["Si", 0.3333, 0.0, 0.4347], ["Si", 0.1667, 0.1667, 0.4347], ["Si", 0.3333, 0.5, 0.4347], ["Si", 0.5, 0.8333, 0.4347], ["Si", 0.5, 0.3333, 0.4347], ["Si", 0.6667, 0.6667, 0.4347], ["Si", 0.8333, 0.0, 0.4347], ["Si", 0.6667, 0.1667, 0.4347], ["Si", 0.8333, 0.5, 0.4347], ["Si", 0.0, 0.8333, 0.4347], ["Si", 0.0, 0.3333, 0.4347], ["C", 1.0, 0.5, 0.421], ["C", 0.1667, 0.8333, 0.421], ["C", 0.0, 0.0, 0.421], ["C", 0.1667, 0.3333, 0.421], ["C", 0.3333, 0.6667, 0.421], ["C", 0.3333, 0.1667, 0.421], ["C", 0.5, 0.5, 0.421], ["C", 0.6667, 0.8333, 0.421], ["C", 0.5, 1.0, 0.421], ["C", 0.6667, 0.3333, 0.421], ["C", 0.8333, 0.6667, 0.421], ["C", 0.8333, 0.1667, 0.421], ["Si", 1.0, 0.5, 0.3795], ["Si", 0.1667, 0.8333, 0.3795], ["Si", 0.0, 0.0, 0.3795], ["Si", 0.1667, 0.3333, 0.3795], ["Si", 0.3333, 0.6667, 0.3795], ["Si", 0.3333, 0.1667, 0.3795], ["Si", 0.5, 0.5, 0.3795], ["Si", 0.6667, 0.8333, 0.3795], ["Si", 0.5, 1.0, 0.3795], ["Si", 0.6667, 0.3333, 0.3795], ["Si", 0.8333, 0.6667, 0.3795], ["Si", 0.8333, 0.1667, 0.3795], ["C", 0.1667, 0.6667, 0.3657], ["C", 0.3333, 0.0, 0.3657], ["C", 0.1667, 0.1667, 0.3657], ["C", 0.3333, 0.5, 0.3657], ["C", 0.5, 0.8333, 0.3657], ["C", 0.5, 0.3333, 0.3657], ["C", 0.6667, 0.6667, 0.3657], ["C", 0.8333, 0.0, 0.3657], ["C", 0.6667, 0.1667, 0.3657], ["C", 0.8333, 0.5, 0.3657], ["C", 0.0, 0.8333, 0.3657], ["C", 0.0, 0.3333, 0.3657], ["H", 0.1667, 0.6667, 0.3423], ["H", 0.3333, 0.0, 0.3423], ["H", 0.1667, 0.1667, 0.3423], ["H", 0.3333, 0.5, 0.3423], ["H", 0.5, 0.8333, 0.3423], ["H", 0.5, 0.3333, 0.3423], ["H", 0.6667, 0.6667, 0.3423], ["H", 0.8333, 0.0, 0.3423], ["H", 0.6667, 0.1667, 0.3423], ["H", 0.8333, 0.5, 0.3423], ["H", 0.0, 0.8333, 0.3423], ["H", 0.0, 0.3333, 0.3423], ["Si", 0.0023, 0.5023, 0.9972], ["Si", 0.1761, 0.8409, 0.9993], ["Si", 0.001, 0.0056, 0.0013], ["Si", 0.1705, 0.3417, 0.9991], ["Si", 0.3409, 0.6649, 0.999], ["Si", 0.3344, 0.1652, 0.0012], ["Si", 0.5014, 0.4991, 0.001], ["Si", 0.6716, 0.8367, 0.0011], ["Si", 0.5028, 0.9983, 0.0017], ["Si", 0.6651, 0.3336, 0.9971], ["Si", 0.8437, 0.6769, 0.9956], ["Si", 0.8345, 0.1684, 0.0004], ["C", 0.171, 0.6678, 0.0114], ["C", 0.3381, 0.0016, 0.0151], ["C", 0.1682, 0.1723, 0.0133], ["C", 0.3361, 0.501, 0.0144], ["C", 0.5021, 0.8308, 0.0148], ["C", 0.5014, 0.3336, 0.0144], ["C", 0.6728, 0.6684, 0.0119], ["C", 0.8346, 0.0028, 0.0155], ["C", 0.6688, 0.1696, 0.0132], ["C", 0.8362, 0.5048, 0.0104], ["C", 0.0054, 0.8381, 0.0128], ["C", 0.0016, 0.3369, 0.0127], ["Si", 0.1673, 0.6667, 0.0541], ["Si", 0.334, 0.0001, 0.0557], ["Si", 0.1668, 0.1682, 0.055], ["Si", 0.3336, 0.5001, 0.0554], ["Si", 0.4999, 0.8323, 0.0556], ["Si", 0.5005, 0.3332, 0.0552], ["Si", 0.6685, 0.6668, 0.0545], ["Si", 0.8332, 0.0005, 0.0558], ["Si", 0.667, 0.1677, 0.0548], ["Si", 0.8338, 0.5013, 0.0536], ["Si", 0.0005, 0.8335, 0.0546], ["Si", 0.0002, 0.3342, 0.0546], ["C", 0.1667, 0.5, 0.0688], ["C", 0.3333, 0.8333, 0.0688], ["C", 0.1667, 1.0, 0.0688], ["C", 0.3333, 0.3333, 0.0688], ["C", 0.5, 0.6667, 0.0688], ["C", 0.5, 0.1667, 0.0688], ["C", 0.6667, 0.5, 0.0688], ["C", 0.8333, 0.8333, 0.0688], ["C", 0.6667, 1.0, 0.0688], ["C", 0.8333, 0.3333, 0.0688], ["C", 0.0, 0.6667, 0.0688], ["C", 0.0, 0.1667, 0.0688], ["Si", 0.1667, 0.5, 0.1103], ["Si", 0.3333, 0.8333, 0.1103], ["Si", 0.1667, 1.0, 0.1103], ["Si", 0.3333, 0.3333, 0.1103], ["Si", 0.5, 0.6667, 0.1103], ["Si", 0.5, 0.1667, 0.1103], ["Si", 0.6667, 0.5, 0.1103], ["Si", 0.8333, 0.8333, 0.1103], ["Si", 0.6667, 1.0, 0.1103], ["Si", 0.8333, 0.3333, 0.1103], ["Si", 0.0, 0.6667, 0.1103], ["Si", 0.0, 0.1667, 0.1103], ["C", 0.1667, 0.6667, 0.1241], ["C", 0.3333, 0.0, 0.1241], ["C", 0.1667, 0.1667, 0.1241], ["C", 0.3333, 0.5, 0.1241], ["C", 0.5, 0.8333, 0.1241], ["C", 0.5, 0.3333, 0.1241], ["C", 0.6667, 0.6667, 0.1241], ["C", 0.8333, 0.0, 0.1241], ["C", 0.6667, 0.1667, 0.1241], ["C", 0.8333, 0.5, 0.1241], ["C", 0.0, 0.8333, 0.1241], ["C", 0.0, 0.3333, 0.1241], ["Si", 0.1667, 0.6667, 0.1654], ["Si", 0.3333, 0.0, 0.1654], ["Si", 0.1667, 0.1667, 0.1654], ["Si", 0.3333, 0.5, 0.1654], ["Si", 0.5, 0.8333, 0.1654], ["Si", 0.5, 0.3333, 0.1654], ["Si", 0.6667, 0.6667, 0.1654], ["Si", 0.8333, 0.0, 0.1654], ["Si", 0.6667, 0.1667, 0.1654], ["Si", 0.8333, 0.5, 0.1654], ["Si", 0.0, 0.8333, 0.1654], ["Si", 0.0, 0.3333, 0.1654], ["C", 1.0, 0.5, 0.1791], ["C", 0.1667, 0.8333, 0.1791], ["C", 0.0, 0.0, 0.1791], ["C", 0.1667, 0.3333, 0.1791], ["C", 0.3333, 0.6667, 0.1791], ["C", 0.3333, 0.1667, 0.1791], ["C", 0.5, 0.5, 0.1791], ["C", 0.6667, 0.8333, 0.1791], ["C", 0.5, 1.0, 0.1791], ["C", 0.6667, 0.3333, 0.1791], ["C", 0.8333, 0.6667, 0.1791], ["C", 0.8333, 0.1667, 0.1791], ["Si", 1.0, 0.5, 0.2205], ["Si", 0.1667, 0.8333, 0.2205], ["Si", 0.0, 0.0, 0.2205], ["Si", 0.1667, 0.3333, 0.2205], ["Si", 0.3333, 0.6667, 0.2205], ["Si", 0.3333, 0.1667, 0.2205], ["Si", 0.5, 0.5, 0.2205], ["Si", 0.6667, 0.8333, 0.2205], ["Si", 0.5, 1.0, 0.2205], ["Si", 0.6667, 0.3333, 0.2205], ["Si", 0.8333, 0.6667, 0.2205], ["Si", 0.8333, 0.1667, 0.2205], ["C", 0.1667, 0.6667, 0.2343], ["C", 0.3333, 0.0, 0.2343], ["C", 0.1667, 0.1667, 0.2343], ["C", 0.3333, 0.5, 0.2343], ["C", 0.5, 0.8333, 0.2343], ["C", 0.5, 0.3333, 0.2343], ["C", 0.6667, 0.6667, 0.2343], ["C", 0.8333, 0.0, 0.2343], ["C", 0.6667, 0.1667, 0.2343], ["C", 0.8333, 0.5, 0.2343], ["C", 0.0, 0.8333, 0.2343], ["C", 0.0, 0.3333, 0.2343], ["H", 0.1667, 0.6667, 0.2578], ["H", 0.3333, 0.0, 0.2578], ["H", 0.1667, 0.1667, 0.2578], ["H", 0.3333, 0.5, 0.2578], ["H", 0.5, 0.8333, 0.2578], ["H", 0.5, 0.3333, 0.2578], ["H", 0.6667, 0.6667, 0.2578], ["H", 0.8333, 0.0, 0.2578], ["H", 0.6667, 0.1667, 0.2578], ["H", 0.8333, 0.5, 0.2578], ["H", 0.0, 0.8333, 0.2578], ["H", 0.0, 0.3333, 0.2578], ["O", 0.6326, 0.1495, 0.8935], ["O", 0.8262, 0.1639, 0.6317], ["O", 0.8324, 0.3111, 0.7008], ["Si", 0.4992, 0.1276, 0.7389], ["Si", 0.5767, 0.4335, 0.8732], ["Si", 0.5461, 0.0085, 0.7931], ["N", 0.9097, 0.7043, 0.7819], ["N", 0.6681, 0.6047, 0.8569], ["Si", 0.3092, 0.3525, 0.8325], ["O", 0.0257, 0.5007, 0.6342], ["N", 0.1261, 0.6908, 0.7949], ["O", 0.4016, 0.8984, 0.8742], ["Si", 0.5192, 0.8806, 0.7331], ["Si", 0.2867, 0.7285, 0.8087], ["N", 0.3937, 0.3263, 0.8624], ["N", 0.3728, 0.664, 0.9605], ["N", 0.5957, 0.4205, 0.6766], ["Si", 0.0447, 0.2645, 0.8629], ["O", 0.3534, 0.647, 0.7897], ["N", 0.3257, 0.1558, 0.9644], ["O", 0.4336, 0.4716, 0.8106], ["O", 0.8488, 0.0136, 0.9168], ["O", 0.8281, 0.7865, 0.7342], ["N", 0.6782, 0.8578, 0.963], ["Si", 0.4378, 0.375, 0.6579], ["O", 0.3352, 0.3901, 0.6823], ["O", 0.9846, 0.6431, 0.9154], ["Si", 0.2665, 0.2598, 0.8924], ["Si", 0.0209, 0.6468, 0.7656], ["Si", 0.8774, 0.4746, 0.7119], ["O", 0.7087, 0.3584, 0.6343], ["O", 0.9939, 0.0343, 0.6377], ["O", 0.6226, 0.8221, 0.7216], ["Ta", 0.4894, 0.3323, 0.9435], ["N", 0.1945, 0.5738, 0.9135], ["O", 0.8361, 0.1538, 0.9643], ["Si", 0.1698, 0.5069, 0.6485], ["Si", 0.0253, 0.7581, 0.6699], ["Si", 0.8034, 0.0674, 0.8374], ["N", 0.7765, 0.9237, 0.8602], ["O", 0.3235, 0.177, 0.9129], ["O", 0.9767, 0.0105, 0.9658], ["Si", 0.9042, 0.9585, 0.889], ["Ta", 0.0648, 0.1698, 0.7353], ["Si", 0.2716, 0.5023, 0.9388], ["N", 0.0753, 0.1405, 0.8807], ["N", 0.0435, 0.0235, 0.7655], ["N", 0.3436, 0.749, 0.7241], ["O", 0.8682, 0.7077, 0.9593], ["O", 0.2975, 0.4021, 0.914], ["N", 0.8707, 0.7819, 0.8956], ["N", 0.7963, 0.037, 0.6801], ["O", 0.6115, 0.6793, 0.7729], ["Si", 0.9428, 0.0015, 0.6721], ["Ta", 0.3237, 0.697, 0.8802], ["O", 0.2248, 0.2116, 0.8097], ["O", 0.5427, 0.1384, 0.7738], ["Si", 0.0738, 0.0653, 0.8041], ["N", 0.7391, 0.4253, 0.8713], ["N", 0.5267, 0.5484, 0.7221], ["O", 0.3928, 0.9045, 0.809], ["O", 0.8021, 0.635, 0.6349], ["Ta", 0.319, 0.5134, 0.7117], ["Si", 0.0189, 0.5192, 0.9256], ["O", 0.1681, 0.3632, 0.6348], ["Si", 0.4945, 0.6341, 0.799], ["Si", 0.7728, 0.1386, 0.708], ["Si", 0.5829, 0.4278, 0.714], ["Si", 0.6512, 0.7056, 0.7387], ["O", 0.9906, 0.5259, 0.7401], ["O", 0.5764, 0.7565, 0.8237], ["O", 0.3345, 0.9959, 0.7337], ["O", 0.0643, 0.1065, 0.6971], ["O", 0.941, 0.0889, 0.8161], ["O", 0.3716, 0.9897, 0.9229], ["Si", 0.9535, 0.7695, 0.9274], ["Si", 0.2419, 0.8326, 0.7211], ["O", 0.4894, 0.5032, 0.6336], ["O", 0.3595, 0.2212, 0.639], ["O", 0.6856, 0.8647, 0.6342], ["O", 0.312, 0.6504, 0.6348], ["O", 0.5644, 0.4404, 0.9084], ["O", 0.4877, 0.683, 0.8764], ["Si", 0.7547, 0.495, 0.6569], ["N", 0.2022, 0.3691, 0.7378], ["N", 0.9729, 0.6796, 0.8466], ["O", 0.5009, 0.9679, 0.9666], ["O", 0.7423, 0.4791, 0.7275], ["O", 0.1939, 0.8632, 0.9642], ["O", 0.1717, 0.8181, 0.6895], ["O", 0.6779, 0.0619, 0.8162], ["O", 0.1782, 0.3771, 0.9633], ["Si", 0.6371, 0.7445, 0.8559], ["O", 0.9404, 0.8483, 0.6768], ["O", 0.0928, 0.9336, 0.9249], ["N", 0.6454, 0.3288, 0.9603], ["O", 0.5257, 0.8719, 0.9168], ["O", 0.0069, 0.5018, 0.9609], ["Si", 0.9603, 0.8402, 0.7571], ["O", 0.9107, 0.3705, 0.9078], ["Si", 0.7036, 0.0162, 0.6477], ["Si", 0.8358, 0.0099, 0.9518], ["Si", 0.5146, 0.835, 0.9517], ["O", 0.5595, 0.9096, 0.7678], ["O", 0.1052, 0.797, 0.6375], ["Si", 0.8369, 0.6319, 0.8686], ["O", 0.2554, 0.6708, 0.8424], ["O", 0.8818, 0.149, 0.7348], ["O", 0.4847, 0.483, 0.9651], ["O", 0.0824, 0.9285, 0.8161], ["O", 0.181, 0.5172, 0.6835], ["O", 0.5492, 0.008, 0.6381], ["O", 0.0866, 0.7926, 0.7417], ["Si", 0.2523, 0.0111, 0.9411], ["Si", 0.0168, 0.7505, 0.8149], ["N", 0.9071, 0.5755, 0.6799], ["Si", 0.7831, 0.2979, 0.8828], ["Si", 0.4933, 0.9968, 0.9025], ["N", 0.5947, 0.0604, 0.7191], ["N", 0.8691, 0.2247, 0.8587], ["O", 0.4883, 0.2649, 0.7274], ["N", 0.1859, 0.3912, 0.8465]]}, "structure_after_r2scan": {"lattice_angstrom": [[9.228, 5.328, 0.0], [-9.228, 5.328, 0.0], [0.0, 0.0, 45.667]], "sites_fractional": [["Si", 0.0023, 0.5011, 0.5987], ["Si", 0.1527, 0.8274, 0.6031], ["Si", 0.996, 0.0064, 0.602], ["Si", 0.1656, 0.3374, 0.5993], ["Si", 0.331, 0.6678, 0.5992], ["Si", 0.3376, 0.1769, 0.6034], ["Si", 0.4964, 0.5021, 0.5985], ["Si", 0.6676, 0.8362, 0.5987], ["Si", 0.5046, 0.0018, 0.6026], ["Si", 0.6731, 0.3376, 0.5991], ["Si", 0.8262, 0.6626, 0.5998], ["Si", 0.8327, 0.1699, 0.597], ["C", 0.1658, 0.6714, 0.5861], ["C", 0.3307, 0.0006, 0.5924], ["C", 0.1677, 0.1692, 0.5883], ["C", 0.3315, 0.502, 0.585], ["C", 0.4986, 0.8347, 0.5868], ["C", 0.5026, 0.336, 0.5866], ["C", 0.6641, 0.6681, 0.5861], ["C", 0.8336, 0.0024, 0.585], ["C", 0.6635, 0.1677, 0.5857], ["C", 0.8369, 0.5035, 0.5854], ["C", 0.9937, 0.8361, 0.5881], ["C", 0.9995, 0.3346, 0.5849], ["Si", 0.1663, 0.6679, 0.545], ["Si", 0.3329, 0.9999, 0.5467], ["Si", 0.1669, 0.1669, 0.5458], ["Si", 0.3329, 0.5003, 0.5444], ["Si", 0.4994, 0.8336, 0.5451], ["Si", 0.5001, 0.3332, 0.5451], ["Si", 0.6663, 0.6671, 0.5447], ["Si", 0.834, 0.0001, 0.5444], ["Si", 0.6653, 0.1664, 0.5447], ["Si", 0.8344, 0.5007, 0.5445], ["Si", 0.9986, 0.8339, 0.5458], ["Si", 0.0, 0.3335, 0.5442], ["C", 0.1667, 0.5, 0.5313], ["C", 0.3333, 0.8333, 0.5313], ["C", 0.1667, 1.0, 0.5313], ["C", 0.3333, 0.3333, 0.5313], ["C", 0.5, 0.6667, 0.5313], ["C", 0.5, 0.1667, 0.5313], ["C", 0.6667, 0.5, 0.5313], ["C", 0.8333, 0.8333, 0.5313], ["C", 0.6667, 1.0, 0.5313], ["C", 0.8333, 0.3333, 0.5313], ["C", 0.0, 0.6667, 0.5313], ["C", 0.0, 0.1667, 0.5313], ["Si", 0.1667, 0.5, 0.4898], ["Si", 0.3333, 0.8333, 0.4898], ["Si", 0.1667, 1.0, 0.4898], ["Si", 0.3333, 0.3333, 0.4898], ["Si", 0.5, 0.6667, 0.4898], ["Si", 0.5, 0.1667, 0.4898], ["Si", 0.6667, 0.5, 0.4898], ["Si", 0.8333, 0.8333, 0.4898], ["Si", 0.6667, 1.0, 0.4898], ["Si", 0.8333, 0.3333, 0.4898], ["Si", 0.0, 0.6667, 0.4898], ["Si", 0.0, 0.1667, 0.4898], ["C", 0.1667, 0.6667, 0.476], ["C", 0.3333, 0.0, 0.476], ["C", 0.1667, 0.1667, 0.476], ["C", 0.3333, 0.5, 0.476], ["C", 0.5, 0.8333, 0.476], ["C", 0.5, 0.3333, 0.476], ["C", 0.6667, 0.6667, 0.476], ["C", 0.8333, 0.0, 0.476], ["C", 0.6667, 0.1667, 0.476], ["C", 0.8333, 0.5, 0.476], ["C", 0.0, 0.8333, 0.476], ["C", 0.0, 0.3333, 0.476], ["Si", 0.1667, 0.6667, 0.4347], ["Si", 0.3333, 0.0, 0.4347], ["Si", 0.1667, 0.1667, 0.4347], ["Si", 0.3333, 0.5, 0.4347], ["Si", 0.5, 0.8333, 0.4347], ["Si", 0.5, 0.3333, 0.4347], ["Si", 0.6667, 0.6667, 0.4347], ["Si", 0.8333, 0.0, 0.4347], ["Si", 0.6667, 0.1667, 0.4347], ["Si", 0.8333, 0.5, 0.4347], ["Si", 0.0, 0.8333, 0.4347], ["Si", 0.0, 0.3333, 0.4347], ["C", 1.0, 0.5, 0.421], ["C", 0.1667, 0.8333, 0.421], ["C", 0.0, 0.0, 0.421], ["C", 0.1667, 0.3333, 0.421], ["C", 0.3333, 0.6667, 0.421], ["C", 0.3333, 0.1667, 0.421], ["C", 0.5, 0.5, 0.421], ["C", 0.6667, 0.8333, 0.421], ["C", 0.5, 1.0, 0.421], ["C", 0.6667, 0.3333, 0.421], ["C", 0.8333, 0.6667, 0.421], ["C", 0.8333, 0.1667, 0.421], ["Si", 1.0, 0.5, 0.3795], ["Si", 0.1667, 0.8333, 0.3795], ["Si", 0.0, 0.0, 0.3795], ["Si", 0.1667, 0.3333, 0.3795], ["Si", 0.3333, 0.6667, 0.3795], ["Si", 0.3333, 0.1667, 0.3795], ["Si", 0.5, 0.5, 0.3795], ["Si", 0.6667, 0.8333, 0.3795], ["Si", 0.5, 1.0, 0.3795], ["Si", 0.6667, 0.3333, 0.3795], ["Si", 0.8333, 0.6667, 0.3795], ["Si", 0.8333, 0.1667, 0.3795], ["C", 0.1667, 0.6667, 0.3657], ["C", 0.3333, 0.0, 0.3657], ["C", 0.1667, 0.1667, 0.3657], ["C", 0.3333, 0.5, 0.3657], ["C", 0.5, 0.8333, 0.3657], ["C", 0.5, 0.3333, 0.3657], ["C", 0.6667, 0.6667, 0.3657], ["C", 0.8333, 0.0, 0.3657], ["C", 0.6667, 0.1667, 0.3657], ["C", 0.8333, 0.5, 0.3657], ["C", 0.0, 0.8333, 0.3657], ["C", 0.0, 0.3333, 0.3657], ["H", 0.1667, 0.6667, 0.3423], ["H", 0.3333, 0.0, 0.3423], ["H", 0.1667, 0.1667, 0.3423], ["H", 0.3333, 0.5, 0.3423], ["H", 0.5, 0.8333, 0.3423], ["H", 0.5, 0.3333, 0.3423], ["H", 0.6667, 0.6667, 0.3423], ["H", 0.8333, 0.0, 0.3423], ["H", 0.6667, 0.1667, 0.3423], ["H", 0.8333, 0.5, 0.3423], ["H", 0.0, 0.8333, 0.3423], ["H", 0.0, 0.3333, 0.3423], ["Si", 0.9988, 0.4965, 0.9977], ["Si", 0.1736, 0.8365, 0.9994], ["Si", 0.9992, 0.0009, 0.0017], ["Si", 0.1681, 0.3367, 0.0001], ["Si", 0.3381, 0.6611, 0.9989], ["Si", 0.3318, 0.1593, 0.0012], ["Si", 0.4986, 0.4942, 0.0012], ["Si", 0.6695, 0.8322, 0.0017], ["Si", 0.5004, 0.9933, 0.0016], ["Si", 0.6637, 0.3297, 0.9977], ["Si", 0.8415, 0.6719, 0.9962], ["Si", 0.833, 0.164, 0.0006], ["C", 0.1683, 0.6636, 0.0112], ["C", 0.3363, 0.997, 0.0152], ["C", 0.1668, 0.1681, 0.0135], ["C", 0.3345, 0.4978, 0.0146], ["C", 0.5, 0.8268, 0.0151], ["C", 0.4993, 0.3294, 0.0145], ["C", 0.6705, 0.6637, 0.0121], ["C", 0.8335, 0.9991, 0.0157], ["C", 0.667, 0.1652, 0.0131], ["C", 0.8345, 0.5008, 0.0109], ["C", 0.0036, 0.8341, 0.013], ["C", 0.9993, 0.3326, 0.0132], ["Si", 0.167, 0.6659, 0.054], ["Si", 0.3339, 0.9995, 0.0556], ["Si", 0.1667, 0.1674, 0.055], ["Si", 0.3334, 0.4998, 0.0554], ["Si", 0.4994, 0.8314, 0.0556], ["Si", 0.4999, 0.3323, 0.0552], ["Si", 0.668, 0.6658, 0.0545], ["Si", 0.833, 0.9999, 0.0559], ["Si", 0.6666, 0.1668, 0.0547], ["Si", 0.8335, 0.5005, 0.0537], ["Si", 0.0002, 0.8328, 0.0546], ["Si", 0.9996, 0.3333, 0.0548], ["C", 0.1667, 0.5, 0.0688], ["C", 0.3333, 0.8333, 0.0688], ["C", 0.1667, 1.0, 0.0688], ["C", 0.3333, 0.3333, 0.0688], ["C", 0.5, 0.6667, 0.0688], ["C", 0.5, 0.1667, 0.0688], ["C", 0.6667, 0.5, 0.0688], ["C", 0.8333, 0.8333, 0.0688], ["C", 0.6667, 1.0, 0.0688], ["C", 0.8333, 0.3333, 0.0688], ["C", 0.0, 0.6667, 0.0688], ["C", 0.0, 0.1667, 0.0688], ["Si", 0.1667, 0.5, 0.1103], ["Si", 0.3333, 0.8333, 0.1103], ["Si", 0.1667, 1.0, 0.1103], ["Si", 0.3333, 0.3333, 0.1103], ["Si", 0.5, 0.6667, 0.1103], ["Si", 0.5, 0.1667, 0.1103], ["Si", 0.6667, 0.5, 0.1103], ["Si", 0.8333, 0.8333, 0.1103], ["Si", 0.6667, 1.0, 0.1103], ["Si", 0.8333, 0.3333, 0.1103], ["Si", 0.0, 0.6667, 0.1103], ["Si", 0.0, 0.1667, 0.1103], ["C", 0.1667, 0.6667, 0.1241], ["C", 0.3333, 0.0, 0.1241], ["C", 0.1667, 0.1667, 0.1241], ["C", 0.3333, 0.5, 0.1241], ["C", 0.5, 0.8333, 0.1241], ["C", 0.5, 0.3333, 0.1241], ["C", 0.6667, 0.6667, 0.1241], ["C", 0.8333, 0.0, 0.1241], ["C", 0.6667, 0.1667, 0.1241], ["C", 0.8333, 0.5, 0.1241], ["C", 0.0, 0.8333, 0.1241], ["C", 0.0, 0.3333, 0.1241], ["Si", 0.1667, 0.6667, 0.1654], ["Si", 0.3333, 0.0, 0.1654], ["Si", 0.1667, 0.1667, 0.1654], ["Si", 0.3333, 0.5, 0.1654], ["Si", 0.5, 0.8333, 0.1654], ["Si", 0.5, 0.3333, 0.1654], ["Si", 0.6667, 0.6667, 0.1654], ["Si", 0.8333, 0.0, 0.1654], ["Si", 0.6667, 0.1667, 0.1654], ["Si", 0.8333, 0.5, 0.1654], ["Si", 0.0, 0.8333, 0.1654], ["Si", 0.0, 0.3333, 0.1654], ["C", 1.0, 0.5, 0.1791], ["C", 0.1667, 0.8333, 0.1791], ["C", 0.0, 0.0, 0.1791], ["C", 0.1667, 0.3333, 0.1791], ["C", 0.3333, 0.6667, 0.1791], ["C", 0.3333, 0.1667, 0.1791], ["C", 0.5, 0.5, 0.1791], ["C", 0.6667, 0.8333, 0.1791], ["C", 0.5, 1.0, 0.1791], ["C", 0.6667, 0.3333, 0.1791], ["C", 0.8333, 0.6667, 0.1791], ["C", 0.8333, 0.1667, 0.1791], ["Si", 1.0, 0.5, 0.2205], ["Si", 0.1667, 0.8333, 0.2205], ["Si", 0.0, 0.0, 0.2205], ["Si", 0.1667, 0.3333, 0.2205], ["Si", 0.3333, 0.6667, 0.2205], ["Si", 0.3333, 0.1667, 0.2205], ["Si", 0.5, 0.5, 0.2205], ["Si", 0.6667, 0.8333, 0.2205], ["Si", 0.5, 1.0, 0.2205], ["Si", 0.6667, 0.3333, 0.2205], ["Si", 0.8333, 0.6667, 0.2205], ["Si", 0.8333, 0.1667, 0.2205], ["C", 0.1667, 0.6667, 0.2343], ["C", 0.3333, 0.0, 0.2343], ["C", 0.1667, 0.1667, 0.2343], ["C", 0.3333, 0.5, 0.2343], ["C", 0.5, 0.8333, 0.2343], ["C", 0.5, 0.3333, 0.2343], ["C", 0.6667, 0.6667, 0.2343], ["C", 0.8333, 0.0, 0.2343], ["C", 0.6667, 0.1667, 0.2343], ["C", 0.8333, 0.5, 0.2343], ["C", 0.0, 0.8333, 0.2343], ["C", 0.0, 0.3333, 0.2343], ["H", 0.1667, 0.6667, 0.2578], ["H", 0.3333, 0.0, 0.2578], ["H", 0.1667, 0.1667, 0.2578], ["H", 0.3333, 0.5, 0.2578], ["H", 0.5, 0.8333, 0.2578], ["H", 0.5, 0.3333, 0.2578], ["H", 0.6667, 0.6667, 0.2578], ["H", 0.8333, 0.0, 0.2578], ["H", 0.6667, 0.1667, 0.2578], ["H", 0.8333, 0.5, 0.2578], ["H", 0.0, 0.8333, 0.2578], ["H", 0.0, 0.3333, 0.2578], ["O", 0.6086, 0.1217, 0.8888], ["O", 0.8221, 0.1585, 0.6324], ["O", 0.8208, 0.3021, 0.7015], ["Si", 0.49, 0.1189, 0.7395], ["Si", 0.5669, 0.4193, 0.8733], ["Si", 0.5379, 0.9996, 0.7934], ["N", 0.8984, 0.6977, 0.7819], ["N", 0.6581, 0.5905, 0.8571], ["Si", 0.2957, 0.3463, 0.8355], ["O", 0.0237, 0.4977, 0.6344], ["N", 0.1163, 0.6872, 0.7935], ["O", 0.3719, 0.8398, 0.8765], ["Si", 0.5069, 0.8711, 0.7337], ["Si", 0.2756, 0.7196, 0.8067], ["N", 0.3834, 0.3128, 0.8632], ["N", 0.3696, 0.6579, 0.96], ["N", 0.5895, 0.4142, 0.6769], ["Si", 0.0332, 0.2555, 0.8668], ["O", 0.3458, 0.6414, 0.7874], ["N", 0.324, 0.1453, 0.9642], ["O", 0.4119, 0.4637, 0.8124], ["O", 0.8472, 0.002, 0.9175], ["O", 0.8149, 0.7825, 0.7348], ["N", 0.6761, 0.8527, 0.964], ["Si", 0.4324, 0.3691, 0.6579], ["O", 0.3301, 0.3822, 0.6827], ["O", 0.9705, 0.6213, 0.9157], ["Si", 0.2584, 0.2459, 0.8934], ["Si", 0.0089, 0.6421, 0.7648], ["Si", 0.8688, 0.4673, 0.7118], ["O", 0.7031, 0.3535, 0.6345], ["O", 0.99, 0.0279, 0.638], ["O", 0.6032, 0.8056, 0.7216], ["Ta", 0.4851, 0.3221, 0.9439], ["N", 0.1751, 0.5443, 0.9139], ["O", 0.8361, 0.1477, 0.9646], ["Si", 0.1681, 0.5044, 0.6485], ["Si", 0.0188, 0.7518, 0.6698], ["Si", 0.7894, 0.0501, 0.8383], ["N", 0.7611, 0.9067, 0.8615], ["O", 0.3128, 0.1587, 0.9129], ["O", 0.975, 0.004, 0.9663], ["Si", 0.8927, 0.9405, 0.8895], ["Ta", 0.0541, 0.16, 0.7353], ["Si", 0.2661, 0.491, 0.9398], ["N", 0.0664, 0.1282, 0.8813], ["N", 0.0339, 0.0174, 0.7663], ["N", 0.3301, 0.7426, 0.7257], ["O", 0.865, 0.6986, 0.9597], ["O", 0.2928, 0.3871, 0.9156], ["N", 0.8625, 0.7655, 0.8957], ["N", 0.7864, 0.0279, 0.6806], ["O", 0.6011, 0.6673, 0.7739], ["Si", 0.9342, 0.9931, 0.6721], ["Ta", 0.2882, 0.6328, 0.8765], ["O", 0.1989, 0.2068, 0.8133], ["O", 0.5346, 0.1301, 0.7743], ["Si", 0.0588, 0.054, 0.8051], ["N", 0.727, 0.4089, 0.8713], ["N", 0.5162, 0.536, 0.7233], ["O", 0.3829, 0.8948, 0.8084], ["O", 0.798, 0.6311, 0.6353], ["Ta", 0.3123, 0.5052, 0.7118], ["Si", 0.001, 0.4948, 0.9262], ["O", 0.167, 0.3611, 0.635], ["Si", 0.4809, 0.625, 0.7993], ["Si", 0.7621, 0.1296, 0.7084], ["Si", 0.5751, 0.4191, 0.7143], ["Si", 0.638, 0.6949, 0.7395], ["O", 0.9821, 0.5197, 0.7399], ["O", 0.5595, 0.7428, 0.825], ["O", 0.3232, 0.9894, 0.7349], ["O", 0.0544, 0.0979, 0.6972], ["O", 0.9191, 0.0658, 0.816], ["O", 0.3636, 0.9716, 0.9217], ["Si", 0.9469, 0.7534, 0.9274], ["Si", 0.2314, 0.8276, 0.7216], ["O", 0.4861, 0.4989, 0.634], ["O", 0.3555, 0.2161, 0.6392], ["O", 0.6811, 0.8596, 0.6345], ["O", 0.3104, 0.6483, 0.635], ["O", 0.5572, 0.4287, 0.9084], ["O", 0.4714, 0.6547, 0.8777], ["Si", 0.7481, 0.4897, 0.657], ["N", 0.1924, 0.359, 0.7374], ["N", 0.9616, 0.6634, 0.846], ["O", 0.4949, 0.9588, 0.9668], ["O", 0.7351, 0.4729, 0.7278], ["O", 0.1914, 0.8567, 0.9644], ["O", 0.164, 0.8134, 0.6897], ["O", 0.6645, 0.0503, 0.8177], ["O", 0.1734, 0.3688, 0.9644], ["Si", 0.6216, 0.7273, 0.8569], ["O", 0.9326, 0.8406, 0.6771], ["O", 0.086, 0.9173, 0.9248], ["N", 0.6427, 0.3256, 0.9609], ["O", 0.5433, 0.876, 0.9173], ["O", 0.9952, 0.4859, 0.9615], ["Si", 0.9474, 0.8343, 0.7576], ["O", 0.8888, 0.3458, 0.9084], ["Si", 0.6975, 0.0104, 0.6479], ["Si", 0.8331, 0.0021, 0.9524], ["Si", 0.5144, 0.83, 0.9514], ["O", 0.556, 0.9037, 0.768], ["O", 0.1012, 0.7931, 0.6377], ["Si", 0.8263, 0.6163, 0.8683], ["O", 0.2357, 0.6476, 0.8384], ["O", 0.8713, 0.1399, 0.7352], ["O", 0.4779, 0.4717, 0.9654], ["O", 0.0726, 0.9195, 0.8169], ["O", 0.1769, 0.5116, 0.6835], ["O", 0.5444, 0.0036, 0.6384], ["O", 0.0719, 0.7873, 0.7408], ["Si", 0.2486, 0.9997, 0.9402], ["Si", 0.0058, 0.7408, 0.8147], ["N", 0.8999, 0.5691, 0.68], ["Si", 0.7634, 0.2754, 0.8823], ["Si", 0.4757, 0.9637, 0.9005], ["N", 0.5842, 0.0508, 0.7196], ["N", 0.8594, 0.2095, 0.8593], ["O", 0.4813, 0.2569, 0.7279], ["N", 0.1872, 0.3962, 0.8555]]}, "definitions": "The barrier for holes is the channel's valence edge less the insulator's, and that for electrons is the insulator's conduction edge less the channel's. By our own rule, the glass's valence edge passes over one filled level for every 20 anions, which in oxides usually puts it 0.2 to 0.7 eV under the highest, and with nitrogen can put it further. Its conduction edge passes over up to as many empty levels that are spread over fewer than ten atoms.", "run_times": ["r²SCAN and HSE06 on the channel's crystal (8 atoms): 8 s on 16 vCPUs (Intel Xeon).", "melt, quench and vibrations of the glass with PET-MAD, 6 runs (114 atoms): 1,003 to 2,229 s each on 4 vCPUs (AMD EPYC, Intel Xeon).", "r²SCAN relaxation of the glass in the DFT code, 6 runs (114 atoms): 125 to 352 s each on 16 vCPUs (AMD EPYC).", "levels of the glass in the DFT code, once with HSE06 and twice with dielectric-dependent PBE0, 6 runs (114 atoms): 180 to 346 s each on 16 vCPUs (AMD EPYC, Intel Xeon).", "melt and quench of the insulator on the channel with PET-MAD, 10 runs (290 atoms): 556 to 3,292 s each on 16 vCPUs (AMD EPYC, Intel Xeon).", "r²SCAN relaxation of the stack in the DFT code, 10 runs (386 atoms): 149 to 502 s each on 16 vCPUs (AMD EPYC, Intel Xeon)."]}